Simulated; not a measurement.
{"formula": "Ag7Au3Sb", "space_group": "P3m1", "property": "relaxed structure and formation energy", "method": {"name": "r²SCAN", "program": "dft", "known_error": "On alloys and other crystals with few anions or none in our tests, it missed measured formation enthalpies by 0.05 eV per atom and volumes by 1.5% on average. Its competing phases and elements may have used any of our builds. Put on one zero, their energies agreed within 0.13 meV per atom in nine of ten, but about one magnetic run in fifty ended in another state."}, "notes": ["A learned potential took the relaxation's first steps, and DFT finished it. No distortion of lower symmetry was looked for, except any that an order of spins or orbitals brings, so the crystal may be unstable against one.", "The values with spin–orbit coupling rest on a further run, with no atom moved. All the others leave it out.", "The hull is built from a list of measured and predicted phases of these elements, in the same method. Most of those were relaxed by a learned potential and then loosely by DFT, which in a few left the potential's cell as it was.", "In our tests the cohesive energies of 22 transition metals missed by 0.4 eV per atom on average, and a compound carries its elements' errors in proportion.", "The states at the Fermi level are averaged over about 0.1 eV.", "A label such as Ag1 counts that element's sites, in the structure's order.", "The formation energy is relative to fcc Ag, fcc Au and rhombohedral Sb.", "Our list of phases has no other structure of this formula, so none was compared."], "values": {"formation_energy_eV_per_atom": 0.056, "energy_above_hull_meV_per_atom": 117, "cohesive_energy_eV_per_atom": 2.93, "band_gap_eV": 0.0, "states_at_fermi_level_per_eV_per_atom": 0.29, "unenhanced_sommerfeld_coefficient_mJ_per_K2_per_mol_of_atoms": 0.68, "density_g_per_cm3": 11.65, "volume_Å3_per_atom": 19.02, "magnetic_order": "none", "formation_energy_with_spin_orbit_eV_per_atom": 0.06, "band_gap_with_spin_orbit_eV": 0.0, "states_at_fermi_level_with_spin_orbit_per_eV_per_atom": 0.29, "dimensions_of_bonding": 3, "is_polar": true, "nearest_neighbours_Å": {"Ag–Ag": 2.84, "Ag–Au": 2.86, "Au–Au": 2.86, "Au–Sb": 2.88}, "neighbours": {"Ag1": "3 Au at 2.86 Å and 9 Ag (6 at 2.90 and 3 at 2.93 Å) [cuboctahedron]", "Ag2": "8 Ag at 2.84 to 2.97 Å, 2 Au at 2.86 Å and 1 Sb at 3.08 Å", "Ag3": "7 Ag at 2.88 to 2.95 Å, 2 Sb at 2.90 Å and 2 Au at 2.95 Å", "Au": "4 Au (2 at 2.86 and 2 at 2.95 Å), 5 Ag (3 at 2.86 and 2 at 2.95 Å) and 1 Sb at 2.88 Å", "Sb": "3 Au at 2.88 Å and 9 Ag (6 at 2.90 and 3 at 3.08 Å) [cuboctahedron]"}, "lowest_mixture_of_other_formulas": [{"formula": "Ag3Au", "space_group": "Pm-3m", "share_of_atoms": 0.8, "formation_energy_eV_per_atom": -0.059, "structure_is_from": "the Materials Project"}, {"formula": "AuSb2", "space_group": "Pa-3", "share_of_atoms": 0.136, "formation_energy_eV_per_atom": -0.059, "structure_is_from": "the Materials Project"}, {"formula": "Ag4Au3", "space_group": "Immm", "share_of_atoms": 0.064, "formation_energy_eV_per_atom": -0.074, "structure_is_from": "Alexandria"}], "energy_above_that_mixture_meV_per_atom": 117}, "structure": {"cell": {"a": 5.802, "c": 7.175}, "sites": [["Ag", "1a", 0, 0, 0], ["Ag", "3d", 0.5038, 0.4962, 0.007], ["Ag", "3d", 0.8323, 0.1677, 0.6661], ["Au", "3d", 0.1641, 0.8359, 0.3264], ["Sb", "1b", "1/3", "2/3", 0.6505]], "relaxed_in": "r²SCAN", "before_relaxation": {"source": "a calculated one from the Alexandria database", "space_group": "P3m1", "cell": {"a": 5.868, "c": 7.246}, "sites": [["Ag", "1a", 0, 0, 0], ["Ag", "3d", 0.5034, 0.4966, 0.0055], ["Ag", "3d", 0.8324, 0.1676, 0.665], ["Au", "3d", 0.1646, 0.8354, 0.3275], ["Sb", "1b", "1/3", "2/3", 0.6537]]}}, "notes_on_the_results": {"notes": ["No lower state came from starting with parallel spins."]}, "run_times": {"relaxation_and_ground_state": ["The learned potential PET-MAD, first guess at the structure, which DFT may not use (11 atoms): 12 s on 4 vCPUs (AMD EPYC).", "r²SCAN single point, 5 runs (11 atoms): from 19 s (144 k-points, light settings) to 45 s (525 k-points) on 4 vCPUs (Intel Xeon), summing to 3.2 min.", "r²SCAN relaxation (11 atoms, 243 k-points, 5 steps): 22 s on 16 vCPUs (Intel Xeon).", "r²SCAN single point with band energies (11 atoms, 288 k-points, bands at 117 k-points): 35 s on 16 vCPUs (Intel Xeon).", "r²SCAN single point with density of states (11 atoms, 100 k-points, 800-point k-mesh for the density of states): 17 s on 16 vCPUs (Intel Xeon).", "r²SCAN+SOC single point with density of states (11 atoms, 100 k-points, 800-point k-mesh for the density of states): 80 s on 16 vCPUs (Intel Xeon).", "Together these used 55 vCPU-minutes."]}}